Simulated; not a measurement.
{"step": "Zn(C2H5)2* + WO2Cl2* → Zn(C2H5)2Cl* + WO2Cl*", "face": "W(110)", "about": "Part of a network of reactions for the thermal atomic layer deposition of W on itself. The slab was cut from the crystal at rev-vdW-DF2's lattice (a = 3.172 Å), and is 6.7 Å thick, with its lowest 50% of atoms held. In rev-vdW-DF2's tests of this slab with Cl, CO and an adatom, a finer k-mesh than the energies' moved an energy of adsorption by up to 0.04 eV (2.1%), a wider cell (where the site was the same) by 0.010 eV (0.5%), and more held layers by 0.02 eV (0.8%), where the percentages are of those energies' mean size.", "method": "Plane-wave PAW DFT in our DFT code. rev-vdW-DF2 made the structures and vibrations, from starts that learned potentials proposed, and r²SCAN+rVV10, optB88-vdW and RPBE are single points on those structures. optB88-vdW is close kin to rev-vdW-DF2, so their agreement shows little, and RPBE has no dispersion, so it binds large fragments too weakly. A star marks what is adsorbed. Each fragment is alone in its cell on a clean face, where a film that grows is crowded and rough. Energies are electronic, with no zero-point energy unless they say so. The slab is W100, with its lowest 50 atoms held, in a cell of 1.78 nm² by 25 Å, with a dipole correction. Its k-mesh is 2×2 shifted for structures and 3×3 shifted for energies, which are extrapolated from a Gaussian smearing of 0.2 eV. Each energy had a search for lower electronic states. rev-vdW-DF2's also tested for a magnet, and the other methods have spin only where it found one. Wavenumbers are with the slab held still, so by the reduced mass the stretch of a bond to one of its atoms is too low, by up to about half where that atom is much the lighter. Reactants and products are each at their lowest found, and apart, from runs that aren't among those timed here. For a metal complex that any cycle doses, a whole silane, H2, O2, O3 and N2O, that is only among the forms in which it lands from the gas. Atoms count as bonded within 1.22 times the sum of their covalent radii plus 0.1 Å, and hollows of different stacking aren't told apart.", "search": "The learned potential PET-MAD began 36 scans and 80 guesses with the bonds half made, and refined the lowest. Another learned potential climbed from 32 copies of the lowest tops. DFT tried 3 of the lowest paths, and a lower one may exist. Moves between sites and conformers are taken to be faster than the step. One calculator jumped between all these structures, which is the likely cause of any warning on its trajectory's energy.", "known_errors": ["Against 15 barriers of small molecules on Ru, Rh, Ir and NiAl, derived from measurements (three are those of functionals that match molecular beams, one of them RPBE), the mean absolute error was 0.41 eV (46% of the mean size) in rev-vdW-DF2, 0.50 (55%) in r²SCAN+rVV10, 0.35 (39%) in optB88-vdW and 0.16 (18%) in RPBE. On average rev-vdW-DF2 put the 7 from the gas 0.56 eV (77%) too low, the 5 splittings on the surface 0.29 eV (31%) too low and the 3 recombinations 0.28 eV (22%) too high. In rev-vdW-DF2, 29 differences between them of over 0.2 eV (0.87 on average) were 58% off, and 86% had the right sign. So rev-vdW-DF2 missed our pass mark (0.2 eV and 25%, with differences under 50% off and 85% right in sign). RPBE met it. Trends between faces are barely tested. No measured case had a halogen, a precursor or a large ligand, or was on Mo or a silicide.", "In all 26 whole reactions that were checked against tabulated enthalpies (of metal halides, carbonyls and RuO₄), all four methods put the way from the gaseous precursor to the film too far uphill, by a mean 1.6 to 1.9 eV a molecule (47% to 57% of the mean size). Their spread doesn't show this error, and how it's shared among the steps is unknown.", "A random 162 steps were searched again on PET-MAD alone, about three times as hard and from another seed. In rev-vdW-DF2 its top was over 0.1 eV lower (about 14% of a typical barrier) in 24, and that much higher in 11. Only 10 of the lower ones were converged saddles that lead to the products, and those were at most 0.5 eV lower.", "As a test of the program alone, VASP made r²SCAN+rVV10 single points on the same structures for 1099 steps of smaller fragments without spin. Its barriers differed from our DFT code's by a mean 0.004 eV (0.6% of their mean size), and by at most 0.03."], "outcome": "On the lowest proposed path DFT couldn't converge this step's saddle, so the barrier is only an estimate, which may be too high or too low. The top is no stationary point: DFT relaxed it with its reacting coordinates held where PET-MAD's path was highest, and with springs on any other bond within the adsorbate that was about to part. Its distances from the slab were held too, as a first relaxation slid away from that point or was otherwise unsound. ", "reaction_energy_eV": {"rev-vdW-DF2": 1.01, "r²SCAN+rVV10": 1.17, "optB88-vdW": 0.95, "RPBE": 0.45, "range": "0.72 eV, 80% of their mean size (0.22 eV without RPBE)", "signs": "agree"}, "in_rev-vdW-DF2": {"apart": {"Zn(C2H5)2*": "Zn to 4 W; C to 1 W", "WO2Cl2*": "W to 3 W; Cl to 1 W; Cl to 2 W; O to 1 W (×2)", "WO2Cl*": "W to 4 W; O to 1 W; O to 3 W", "Zn(C2H5)2Cl*": "C to 1 W; Cl to 1 W"}, "at_the_top": {"bonds_to_the_slab_Å": {"Zn1–W(s)": [2.64, 2.73, 3.06], "C9–W(s)": [2.45], "W16–W(s)": [2.46, 2.56, 2.9], "Cl17–W(s)": [2.58, 2.81], "Cl18–W(s)": [2.5], "O19–W(s)": [2.13, 2.21], "O20–W(s)": [2.07, 2.17]}, "own_bonds_Å": {"Zn1–C2": 2.04, "C2–C5": 1.51, "Zn1–C9": 2.13, "C9–C12": 1.53, "W16–Cl17": 2.74, "Zn1–Cl18": 2.19, "W16–O19": 1.93, "W16–O20": 2.0}, "bader_charge_e": -2.48, "bader_charges_e": {"Zn1": 0.62, "C2": -0.24, "C5": 0.04, "C9": -0.41, "C12": 0.02, "W16": 0.98, "Cl17": -0.58, "Cl18": -0.59, "O19": -1.11, "O20": -1.1}, "work_function_eV": {"clean": 5.04, "with_it": 4.6}, "d_band_centre_of_the_bonded_atoms_when_clean_eV": 0.01, "largest_move_of_a_slab_atom_Å": 0.22, "wavenumbers_cm-1": "65i 31 39 49 67 73 74 94 98 104 106 113 128 142 173 188 199 201 213 221 243 251 319 324 348 350 398 431 470 483 546 569 845 864 909 934 978 1014 1070 1130 1165 1181 1307 1311 1348 1366 1391 1416 1429 1441 2540 2661 2896 2912 2916 2950 2957 2962 2994 3017", "structure_Å": "Zn1 0.00 0.00 2.29; C2 1.49 -0.86 3.38; H3 1.45 -1.95 3.29; H4 1.09 -0.59 4.38; C5 2.90 -0.33 3.23; H6 3.58 -0.66 4.04; H7 2.96 0.77 3.17; H8 3.39 -0.73 2.30; C9 -0.19 2.10 2.64; H10 -0.26 3.04 2.02; H11 0.78 2.23 3.15; C12 -1.36 2.12 3.63; H13 -2.33 2.01 3.13; H14 -1.29 1.31 4.38; H15 -1.38 3.07 4.20; W16 -5.61 0.34 1.92; Cl17 -6.93 -2.01 2.39; Cl18 -1.73 -1.31 2.55; O19 -4.24 1.69 1.72; O20 -7.56 0.64 1.65; W(s) -1.97 -0.83 0.10; W(s) 0.84 -0.83 -0.07; W(s) -0.12 1.77 0.22; W(s) -7.51 -0.90 0.12; W(s) -4.71 -0.87 -0.01; W(s) -5.53 1.97 -0.05; W(s) -6.49 -3.44 0.01; W(s) -2.84 1.74 0.10; W(s) -8.33 1.79 0.10"}}, "notes": ["Whatever has over nine atoms other than H is in a wider cell than the rest. Each energy is taken against its own cell's clean slab."], "doubts": ["Some of these results are doubtful; see the notes after them."], "notes_on_the_results": {"doubts": ["WO2Cl2* has a pose 0.30 eV lower in rev-vdW-DF2 that counts as broken, though its W–Cl distance is only 3.27 Å, so its energy depends on where a bond is taken to end."]}, "run_times": ["a search for a fragment's poses with the learned potential PET-MAD (115 atoms): 1,599 s on 16 vCPUs (AMD EPYC).", "a search for a step's saddles with the learned potential PET-MAD (120 atoms): 2,308 s on 16 vCPUs (Intel Xeon).", "rev-vdW-DF2 search for a saddle and its ends in our DFT code, with the learned potential PET-MAD choosing the steps (120 atoms): 6,310 s on 16 vCPUs (AMD EPYC).", "rev-vdW-DF2 relaxation of a slab in our DFT code (100 atoms): 89 s on 16 vCPUs (AMD EPYC).", "rev-vdW-DF2 single point on a slab in our DFT code, with a search for lower electronic states, 2 runs (100 atoms): 66 to 1,211 s each on 16 vCPUs (AMD EPYC, Intel Xeon).", "r²SCAN+rVV10 single point on a slab in our DFT code, with a search for lower electronic states, 2 runs (100 to 120 atoms): 385 to 1,311 s each on 16 vCPUs (AMD EPYC, Intel Xeon).", "optB88-vdW single point on a slab in our DFT code, with a search for lower electronic states, 2 runs (100 to 120 atoms): 130 to 255 s each on 16 vCPUs (AMD EPYC, Intel Xeon).", "RPBE single point on a slab in our DFT code, with a search for lower electronic states, 2 runs (100 to 120 atoms): 159 s each on 16 vCPUs (AMD EPYC, Intel Xeon).", "searches for saddles and their ends with a learned potential, and not DFT (120 atoms): 22 s on one shared H100.", "rev-vdW-DF2 relaxation of a held top in our DFT code, with the learned potential PET-MAD choosing the steps (120 atoms): 292 s on 16 vCPUs (AMD EPYC).", "a run of our DFT code that needed more memory (120 atoms): 630 s on 16 vCPUs (AMD EPYC).", "rev-vdW-DF2 single point on a slab in our DFT code, with a search for lower electronic states (120 atoms): 363 s on 32 vCPUs (Intel Xeon).", "rev-vdW-DF2 force constants of an adsorbate by finite differences in our DFT code, 4 runs (120 atoms): 940 to 3,712 s each on 16 vCPUs (AMD EPYC, Intel Xeon)."]}